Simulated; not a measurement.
{"step": "Al(CH3)3Cl* + RuCl3* → Al(CH3)2Cl* + Ru(CH3)Cl3*", "face": "RuAl(100)", "about": "Part of a network of reactions for the thermal atomic layer deposition of RuAl on itself. The slab was cut from the crystal at rev-vdW-DF2's lattice (a = 2.993 Å), and is 8.8 Å thick, with its lowest 57% of atoms held and Al outermost. In rev-vdW-DF2 it had the lowest surface energy of 8 endings of 5 low-index faces that aren't polar, each in its smallest cell, at chemical potentials midway between those of the film's equilibria with its two neighbouring solids. In rev-vdW-DF2's tests of this slab with Cl, CO and an adatom, a finer k-mesh than the energies' moved an energy of adsorption by up to 0.02 eV (0.9%), a wider cell (where the site was the same) by 0.02 eV (0.9%), and more held layers by 0.02 eV (1.2%), where the percentages are of those energies' mean size.", "method": "Plane-wave PAW DFT in our DFT code. rev-vdW-DF2 made the structures and vibrations, from starts that learned potentials proposed, and r²SCAN+rVV10, optB88-vdW and RPBE are single points on those structures. optB88-vdW is close kin to rev-vdW-DF2, so their agreement shows little, and RPBE has no dispersion, so it binds large fragments too weakly. A star marks what is adsorbed. Each fragment is alone in its cell on a clean face, where a film that grows is crowded and rough. Energies are electronic, with no zero-point energy unless they say so. The slab is Al48Ru36, with its lowest 48 atoms held, in a cell of 1.07 nm² by 25 Å, with a dipole correction. Its k-mesh is 2×2 shifted for structures and 3×3 for energies, which are extrapolated from a Gaussian smearing of 0.2 eV. Each energy had a search for lower electronic states. rev-vdW-DF2's also tested for a magnet, and the other methods have spin only where it found one. Wavenumbers are with the slab held still, so by the reduced mass the stretch of a bond to one of its atoms is too low, by up to about half where that atom is much the lighter. Reactants and products are each at their lowest found, and apart, from runs that aren't among those timed here. For a metal complex that any cycle doses, a whole silane, H2, O2, O3 and N2O, that is only among the forms in which it lands from the gas. Atoms count as bonded within 1.22 times the sum of their covalent radii plus 0.1 Å, and hollows of different stacking aren't told apart.", "search": "The learned potential PET-MAD began 18 scans and 40 guesses with the bonds half made, and refined the lowest, which it also tried at 24 other places. Another learned potential climbed from 32 copies of the lowest tops. DFT tried 2 of the lowest paths, and a lower one may exist. Moves between sites and conformers are taken to be faster than the step. One calculator jumped between all these structures, which is the likely cause of any warning on its trajectory's energy.", "known_errors": ["Against 15 barriers of small molecules on Ru, Rh, Ir and NiAl, derived from measurements (three are those of functionals that match molecular beams, one of them RPBE), the mean absolute error was 0.41 eV (46% of the mean size) in rev-vdW-DF2, 0.50 (55%) in r²SCAN+rVV10, 0.35 (39%) in optB88-vdW and 0.16 (18%) in RPBE. On average rev-vdW-DF2 put the 7 from the gas 0.56 eV (77%) too low, the 5 splittings on the surface 0.29 eV (31%) too low and the 3 recombinations 0.28 eV (22%) too high. In rev-vdW-DF2, 29 differences between them of over 0.2 eV (0.87 on average) were 58% off, and 86% had the right sign. So rev-vdW-DF2 missed our pass mark (0.2 eV and 25%, with differences under 50% off and 85% right in sign). RPBE met it. Trends between faces are barely tested. No measured case had a halogen, a precursor or a large ligand, or was on Mo or a silicide.", "In all 26 whole reactions that were checked against tabulated enthalpies (of metal halides, carbonyls and RuO₄), all four methods put the way from the gaseous precursor to the film too far uphill, by a mean 1.6 to 1.9 eV a molecule (47% to 57% of the mean size). Their spread doesn't show this error, and how it's shared among the steps is unknown.", "A random 162 steps were searched again on PET-MAD alone, about three times as hard and from another seed. In rev-vdW-DF2 its top was over 0.1 eV lower (about 14% of a typical barrier) in 24, and that much higher in 11. Only 10 of the lower ones were converged saddles that lead to the products, and those were at most 0.5 eV lower.", "As a test of the program alone, VASP made r²SCAN+rVV10 single points on the same structures for 1099 steps of smaller fragments without spin. Its barriers differed from our DFT code's by a mean 0.004 eV (0.6% of their mean size), and by at most 0.03."], "outcome": "On the lowest proposed path DFT couldn't converge this step's saddle, so the barrier is only an estimate, which may be too high or too low. The top is no stationary point: DFT relaxed it with its reacting coordinates held where PET-MAD's path was highest, and with springs on any other bond within the adsorbate that was about to part. ", "in_rev-vdW-DF2": {"apart": {"Al(CH3)3Cl*": "Al to 4 Al and 1 Ru; C to 1 Al (×3); Cl to 1 Al", "RuCl3*": "Ru to 4 Al and 1 Ru; Cl to 1 Al (×3)", "Al(CH3)2Cl*": "Al to 4 Al and 1 Ru; C to 1 Al; Cl to 1 Al", "Ru(CH3)Cl3*": "Ru to 4 Al; C to 1 Al; Cl to 1 Al (×3)"}, "at_the_top": {"bonds_to_the_slab_Å": {"Al1–Al(s)": [2.6, 2.82, 2.84, 3.01], "Al1–Ru(s)": [2.64], "C2–Al(s)": [2.1], "C10–Al(s)": [2.23], "Cl14–Al(s)": [2.37], "Ru15–Al(s)": [2.56, 2.57, 2.71, 2.89], "Ru15–Ru(s)": [3.06], "Cl16–Al(s)": [2.28], "Cl17–Al(s)": [2.38], "Cl18–Al(s)": [2.36]}, "own_bonds_Å": {"Al1–C6": 1.98, "Al1–C10": 2.1, "Al1–Cl14": 2.3, "Ru15–Cl16": 2.38, "Ru15–Cl17": 2.54, "Ru15–Cl18": 2.37}, "bader_charge_e": -3.54, "bader_charges_e": {"Al1": 2.11, "C2": -0.66, "C6": -0.72, "C10": -0.92, "Cl14": -0.87, "Ru15": -0.36, "Cl16": -0.72, "Cl17": -0.71, "Cl18": -0.7}, "work_function_eV": {"clean": 3.36, "with_it": 4.47}, "d_band_centre_of_the_bonded_atoms_when_clean_eV": -1.24, "moment_of_the_cell_μB": 0.83, "largest_move_of_a_slab_atom_Å": 0.38, "wavenumbers_cm-1": "76i 50 56 66 87 101 110 120 128 132 140 162 165 168 185 187 203 211 216 222 238 260 274 299 302 320 349 391 455 544 552 595 608 625 659 680 1190 1198 1213 1332 1374 1386 1389 1391 1397 2726 2900 2923 2945 2962 2972 3003 3026 3030", "structure_Å": "Al1 0.00 0.00 1.75; C2 0.69 3.72 2.08; H3 -0.05 4.28 2.66; H4 1.60 3.57 2.69; H5 0.28 2.67 2.04; C6 -1.42 0.64 2.98; H7 -1.65 1.71 2.91; H8 -1.10 0.42 4.01; H9 -2.38 0.10 2.84; C10 0.11 -2.01 2.37; H11 0.41 -3.04 2.14; H12 -0.93 -2.09 2.72; H13 0.76 -1.76 3.23; Cl14 2.06 0.67 2.51; Ru15 1.10 6.93 1.80; Cl16 -1.19 6.58 2.38; Cl17 1.01 9.38 2.48; Cl18 3.38 6.94 2.41; Ru(s) 0.05 0.21 -0.88; Al(s) -0.34 2.44 0.02; Al(s) 2.26 0.64 0.15; Al(s) -2.18 -0.26 -0.02; Al(s) 0.46 -2.02 0.18; Al(s) 1.23 4.69 0.29; Ru(s) 0.88 6.78 -1.24; Al(s) 0.51 8.87 0.22; Al(s) 2.98 7.21 0.10; Al(s) -1.18 6.42 0.11"}}, "doubts": ["Some of these results are doubtful; see the notes after them."], "notes_on_the_results": {"doubts": ["RuCl3* is 0.34 eV higher in rev-vdW-DF2 in the lowest pose found with no bond past the usual limit."]}, "run_times": ["a search for a fragment's poses with the learned potential PET-MAD (98 atoms): 898 s on 16 vCPUs (AMD EPYC).", "a search for a step's saddles with the learned potential PET-MAD (102 atoms): 3,434 s on 16 vCPUs (AMD EPYC).", "rev-vdW-DF2 search for a saddle and its ends in our DFT code, with the learned potential PET-MAD choosing the steps (102 atoms): 3,554 s on 16 vCPUs (AMD EPYC).", "rev-vdW-DF2 relaxation of a slab in our DFT code (84 atoms): 28 s on 16 vCPUs (AMD EPYC).", "rev-vdW-DF2 single point on a slab in our DFT code, with a search for lower electronic states, 2 runs (84 atoms): 19 to 194 s each on 16 vCPUs (AMD EPYC).", "r²SCAN+rVV10 single point on a slab in our DFT code, with a search for lower electronic states (84 atoms): 89 s on 16 vCPUs (AMD EPYC).", "optB88-vdW single point on a slab in our DFT code, with a search for lower electronic states (84 atoms): 42 s on 16 vCPUs (AMD EPYC).", "RPBE single point on a slab in our DFT code, with a search for lower electronic states (84 atoms): 21 s on 16 vCPUs (AMD EPYC).", "searches for saddles and their ends with a learned potential, and not DFT (102 atoms): 36 s on one shared H100.", "rev-vdW-DF2 single point on a slab in our DFT code, with a search for lower electronic states (102 atoms): 166 s on 32 vCPUs (AMD EPYC).", "r²SCAN+rVV10 single point on a slab in our DFT code, with a search for lower electronic states (102 atoms): 199 s on 32 vCPUs (AMD EPYC).", "optB88-vdW single point on a slab in our DFT code, with a search for lower electronic states (102 atoms): 151 s on 32 vCPUs (AMD EPYC).", "RPBE single point on a slab in our DFT code, with a search for lower electronic states (102 atoms): 119 s on 32 vCPUs (AMD EPYC).", "rev-vdW-DF2 force constants of an adsorbate by finite differences in our DFT code, 3 runs (102 atoms): 767 to 1,055 s each on 16 vCPUs (AMD EPYC)."]}